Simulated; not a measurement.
{"formula": "SrCaTiO4", "space_group": "I4mm", "property": "relaxed structure and formation energy", "method": {"name": "r²SCAN", "program": "dft", "known_error": "On oxides and halides in our tests, it missed measured formation enthalpies by 0.07 eV per atom and volumes by 1% on average. Its competing phases and elements may have used any of our builds. Put on one zero, their energies agreed within 0.13 meV per atom in nine of ten, but about one magnetic run in fifty ended in another state."}, "notes": ["A learned potential took the relaxation's first steps, and DFT finished it. No distortion of lower symmetry was looked for, except any that an order of spins or orbitals brings, so the crystal may be unstable against one.", "The hull is built from a list of measured and predicted phases of these elements, in the same method. Most of those were relaxed by a learned potential and then loosely by DFT, which in a few left the potential's cell as it was.", "In our tests the cohesive energies of 22 transition metals missed by 0.4 eV per atom on average, and a compound carries its elements' errors in proportion.", "A label such as O1 counts that element's sites, in the structure's order.", "The formation energy is relative to fcc Sr (ferromagnetic in r²SCAN, unlike the real metal; the moments lower that metal by about 8 meV per Sr atom), fcc Ca, ω-Ti (lower in r²SCAN than its usual form) and O₂ molecules.", "Our list of phases has no other structure of this formula, so none was compared.", "The gap in r²SCAN is typically 20 to 30% too narrow, by our tests."], "structure": {"cell": {"a": 3.854, "c": 12.252}, "sites": [["Sr", "2a", 0, 0, 0], ["Ca", "2a", 0, 0, 0.2915], ["Ti", "2a", 0, 0, 0.649], ["O", "2a", 0, 0, 0.4819], ["O", "2a", 0, 0, 0.806], ["O", "4b", 0, 0.5, 0.1496]], "relaxed_in": "r²SCAN", "before_relaxation": {"source": "a calculated one from the Alexandria database", "space_group": "I4mm", "cell": {"a": 3.893, "c": 12.34}, "sites": [["Sr", "2a", 0, 0, 0], ["Ca", "2a", 0, 0, 0.2918], ["Ti", "2a", 0, 0, 0.6491], ["O", "2a", 0, 0, 0.4811], ["O", "2a", 0, 0, 0.8062], ["O", "4b", 0, 0.5, 0.1494]]}}, "values": {"formation_energy_eV_per_atom": -3.334, "energy_above_hull_meV_per_atom": 53, "cohesive_energy_eV_per_atom": 6.18, "band_gap_eV": 2.39, "gap_is_direct": false, "least_direct_gap_eV": 2.62, "density_g_per_cm3": 4.37, "volume_Å3_per_atom": 13.0, "magnetic_order": "none", "dimensions_of_bonding": 3, "is_polar": true, "nearest_neighbours_Å": {"Ti–O": 1.92, "Ca–O": 2.33, "Sr–O": 2.38}, "neighbours": {"Sr": "9 O (1 at 2.38, 4 at 2.66 and 4 at 2.73 Å)", "Ca": "9 O (1 at 2.33, 4 at 2.60 and 4 at 2.73 Å)", "Ti": "6 O (1 at 1.92, 4 at 1.93 and 1 at 2.05 Å) [TiO₆ octahedron]", "O1": "1 Ti at 2.05 Å, 1 Ca at 2.33 Å and 4 Sr at 2.73 Å", "O2": "1 Ti at 1.92 Å, 1 Sr at 2.38 Å and 4 Ca at 2.73 Å", "O3": "2 Ti at 1.93 Å (180° apart), 2 Ca at 2.60 Å and 2 Sr at 2.66 Å"}, "shortest_distances_of_other_pairs_Å": {"Ca–Ti": 3.24, "Sr–Ti": 3.28, "Sr–Ca": 3.57, "Sr–Sr": 3.85, "Ca–Ca": 3.85, "Ti–Ti": 3.85}, "lowest_mixture_of_other_formulas": [{"formula": "SrTiO3", "space_group": "I4/mcm", "share_of_atoms": 0.714, "formation_energy_eV_per_atom": -3.454, "structure_is_from": "the Materials Project"}, {"formula": "CaO", "space_group": "Fm-3m", "share_of_atoms": 0.286, "formation_energy_eV_per_atom": -3.219, "structure_is_from": "the Materials Project"}], "energy_above_that_mixture_meV_per_atom": 53}, "notes_on_the_results": {"notes": ["Through its 9 O, Sr shares faces with 4 Sr, 1 Ca and 4 Ti, edges with 4 Ca, and corners with 4 Sr, 4 Ca and 1 Ti. Through its 9 O, Ca shares faces with 1 Sr, 4 Ca and 4 Ti, edges with 4 Sr, and corners with 4 Sr, 4 Ca and 1 Ti. Through its 6 O, Ti shares faces with 4 Sr and 4 Ca, and corners with 1 Sr, 1 Ca and 4 Ti (Ti–O–Ti 180°).", "No moments survive from a start with parallel spins.", "The band gap is indirect, from the zone-boundary point k = (0.5, 0.5, 0) to Γ. The least direct gap lies at Γ. Here k is in the reciprocal axes of the conventional cell."]}, "run_times": {"relaxation_and_ground_state": ["The learned potential PET-MAD, first guess at the structure, which DFT may not use (7 atoms): 11 s on 4 vCPUs (AMD EPYC).", "r²SCAN single point, 2 runs (7 atoms): 8 s (100 k-points, spin-polarised) and 9 s (400 k-points) on 4 vCPUs (AMD EPYC).", "r²SCAN relaxation (7 atoms, 100 k-points, 6 steps): 7 s on 4 vCPUs (AMD EPYC).", "r²SCAN single point with band energies, 2 runs (7 atoms, 100 k-points): 12 s (bands at 7 k-points) and 19 s (bands at 65 k-points) on 4 vCPUs (AMD EPYC).", "Together these used 4.4 vCPU-minutes."]}}